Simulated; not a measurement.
{"film": "amorphous In–Ga–Zn oxide (In:Ga:Zn = 1:2:1)", "defect": "one H in an oxygen vacancy", "method": "Plane-wave PAW DFT in VASP 6.6.1, with the potentials In_d, Ga_d_GW, Zn, O and H, at 450 eV, in a periodic amorphous cell of about 72 metal atoms, made self-consistent at the one k-point (¼, ¼, ¼). Each run begins with a rough one in PBEsol, which in a charged cell gives a BRMIX warning, as it starts from neutral atoms. Every run is a single point at a structure that r²SCAN relaxed in our DFT code, in a cell that a learned potential had quenched. A defect's structure is a minimum from a search about one site. It needn't be the lowest there, nor its charge the stable one. The cell has one defect for about 100 O, and a uniform background cancels any charge. Its O are matched to the perfect film's by the least movement, which also names any vacant site, and a distance from the defect is from the nearest of that site and its H. r²SCAN and LAK are meta-GGAs, and HSE06 is a screened hybrid. A quadrupole coupling, as NMR sees it, is C_Q = eQV_zz/h, where V_zz is the largest principal value in size of the electric field gradient at the nucleus, with the atoms at rest and no spin. η is that tensor's asymmetry, from 0 to 1, and near 1 the sign of C_Q means little. Q is 2.85783 for ²H, −25.58 for ¹⁷O, 772 for ¹¹⁵In, 107 for ⁷¹Ga and 122 for ⁶⁷Zn, in mb (Pyykkö, Mol. Phys. 116, 1328, 2018), the last good to 8%. The cores are frozen, so their polarisation is left out. The atoms described are any H, any hydroxyl's O, the nearest metal to any H on metal and, where electrons are trapped, the nearby metal or pair of metals whose spheres gain most s electrons in r²SCAN. Beside an H, those must also match the metals that hold the electrons in our DFT code. If that leaves no O or no metal, the most changed one is added, which is that within 4 Å whose 1s level the defect moves most, up or down. In, Ga and Zn count as bonded to O within 2.65, 2.35 and 2.5 Å, and to H within 2.45, 2.2 and 2.25, and H to O within 1.3.", "film's_making": "The film is modelled by 8 cubic, periodic and stoichiometric cells of 171 atoms, with no surface and no hydrogen of their own. A learned potential cooled each from a melt, at 10 K/ps from 1,900 to 700 K, at no pressure. r²SCAN relaxed the cells to zero pressure, though a cube keeps a shear stress of about 1 GPa, and aged them: it put a vacancy (neutral, and +2) or a proton at each O, or a hydride beside each metal atom, relaxed, undid that and relaxed again, and kept any form that was over 0.04 eV lower with no O–O or metal–metal bond. A wider search can still find lower ones. A sputtered or ALD film isn't made so, and its structure may differ.", "known_errors": "Against PySCF's r²SCAN with all electrons in 11 small molecules, the gradients at In, Ga and Zn were on average 10 to 12% too small with the usual potentials, and 2 to 4% with semicore ones, which free the next s and p shells. With either they were about 4% too small at O, and 3% too large at H. In four cells of amorphous InGaZnO₄, semicore potentials raised In's by 10%, Ga's by 9% and Zn's by 4%. No value here is corrected for that. In five defects' cells with the usual potentials, a cutoff of 600 eV or four k-points moved an element's in r²SCAN by under 1% on average. No larger cell was tried, and no second code has repeated a film.", "lab_check": "Against seven measured couplings of Zn, Ga and O in crystalline oxides and hydroxides, r²SCAN's median miss was 20%, which misses our bar of 15%, LAK's 20% and HSE06's 18%. r²SCAN's were 20 to 26% too small at three Ga, 43% at the one Zn, and up to 17% too large at three O. With semicore potentials, which we tried afterwards, its median miss was 18%. We found none at In or H, or in a film.", "series": "Quadrupole couplings: single H atoms in oxygen vacancies in amorphous In–Ga–Zn oxide (In:Ga:Zn = 1:2:1)", "cell": {"name": "cell 2, site 126", "atoms_with_no_defect": "In18 Ga36 Zn18 O99", "side_Å": 12.88, "film's_density_g/cm³": 5.66}, "charge": "−1", "hydrogen_is": "H on metal", "metals_about_the_vacant_site_in_the_perfect_film": "In2Ga", "atoms_within_4_Å_of_the_defect_or_described_below,_by_their_numbers_in_this_cell,_xyz_in_Å": "the vacant site: -1.02 0.06 -1.68; H 170: 0.00 0.00 0.00; Ga 38: -2.02 0.49 -2.79; In 11: -0.80 -1.75 -2.00; In 16: 1.85 0.11 -0.35; In 12: -0.59 1.92 -0.43; O 130: -1.50 2.19 -2.31; O 83: 1.48 2.01 0.80; O 79: 1.44 -2.02 -1.15; O 117: 1.23 1.88 -1.62; O 109: -2.23 1.65 0.82; O 151: -1.82 0.29 -4.69; O 162: -2.84 -2.42 -2.51; O 133: -3.89 0.37 -3.05; Zn 65: 1.30 1.51 -3.48; O 84: 3.22 -0.53 1.07; O 169: 1.06 -0.09 -4.52; O 85: 0.69 0.95 3.34; O 155: -0.42 -2.75 -3.86; Zn 63: -4.34 -1.47 -1.86; O 136: -0.80 -3.51 -0.79; Ga 33: 1.15 2.60 2.49; O 123: -1.30 -1.31 3.30; O 125: 3.22 -0.09 -2.08; O 142: -4.66 0.14 -0.47; In 2: 1.00 -3.79 0.15; O 131: -0.69 3.88 0.33; Ga 29: -3.87 0.82 1.02; Ga 28: 2.14 3.32 -0.62", "about_this_form": ["A wider search in r²SCAN has since found a lower form at this site and charge.", "Its H is bonded as at charge +1, and metals nearby trap the two further electrons. Except in Ga-rich films with no In, such forms nearly always lie over their site's form at +1 in HSE06, even with the Fermi level at the conduction edge."], "nuclei": [{"nucleus": "²H of atom 170", "is": "an H on metal", "neighbours_(and_how_many_O_each_metal_has)": "In at 1.88 Å (5 O), In at 2.05 Å (5 O); nearest O at 2.62 and 2.73 Å", "C_Q_MHz": {"r²SCAN": -0.029, "LAK": -0.03, "HSE06": -0.03}, "η": {"r²SCAN": 0.99, "LAK": 0.99, "HSE06": 0.99}}, {"nucleus": "¹⁷O of atom 117", "is": "the most changed O within 4 Å", "neighbours_(and_how_many_O_each_metal_has)": "Zn at 1.90 Å (4 O), Ga at 1.98 Å (5 O), In at 2.16 Å (5 O), In at 2.26 Å (5 O)", "from_the_defect_Å": 2.76, "in_the_perfect_film": "Ga at 1.86 Å (4 O), Zn at 1.93 Å (4 O), In at 2.21 Å (6 O), In at 2.24 Å (5 O)", "moved_from_there_Å": 0.05, "in_the_perfect_film_in_r²SCAN": {"C_Q_MHz": -2.5, "η": 0.98}, "C_Q_MHz": {"r²SCAN": -2.06, "LAK": -2.0, "HSE06": -2.05}, "η": {"r²SCAN": 0.47, "LAK": 0.52, "HSE06": 0.49}}, {"nucleus": "¹¹⁵In of atom 16", "is": "the nearest metal to an H on metal", "neighbours": "O at 2.07, 2.22, 2.25, 2.26 and 2.31 Å; H at 1.88 Å; nearest metal Ga at 2.97 Å", "from_the_defect_Å": 1.88, "in_the_perfect_film": "O at 2.07, 2.10, 2.17, 2.20 and 2.24 Å; nearest metal Ga at 2.94 Å", "moved_from_there_Å": 0.15, "in_the_perfect_film_in_r²SCAN": {"C_Q_MHz": 286, "η": 0.41}, "C_Q_MHz": {"r²SCAN": -186, "LAK": -187, "HSE06": -196}, "η": {"r²SCAN": 0.67, "LAK": 0.66, "HSE06": 0.66}}, {"nucleus": "¹¹⁵In of atom 11", "is": "a metal with a share of the trapped electrons", "neighbours": "O at 2.14, 2.15, 2.21 and 2.41 Å; nearest metal Ga at 2.67 Å", "from_the_defect_Å": 1.85, "in_the_perfect_film": "O at 2.06, 2.10, 2.11, 2.15 and 2.16 Å; nearest metal Ga at 3.08 Å", "moved_from_there_Å": 0.32, "s_electrons_gained_in_r²SCAN": 0.13, "in_the_perfect_film_in_r²SCAN": {"C_Q_MHz": 152, "η": 0.23}, "C_Q_MHz": {"r²SCAN": -290, "LAK": -304, "HSE06": -311}, "η": {"r²SCAN": 0.25, "LAK": 0.22, "HSE06": 0.24}}, {"nucleus": "⁷¹Ga of atom 38", "is": "a metal with a share of the trapped electrons", "neighbours": "O at 1.84, 1.90 and 1.92 Å; nearest metal In at 2.67 Å", "from_the_defect_Å": 1.55, "in_the_perfect_film": "O at 1.83, 1.86, 1.86 and 1.89 Å; nearest metal In at 2.88 Å", "moved_from_there_Å": 0.44, "s_electrons_gained_in_r²SCAN": 0.08, "in_the_perfect_film_in_r²SCAN": {"C_Q_MHz": -18.0, "η": 0.65}, "C_Q_MHz": {"r²SCAN": 18.1, "LAK": 19.0, "HSE06": 18.9}, "η": {"r²SCAN": 0.25, "LAK": 0.37, "HSE06": 0.23}}], "other_atoms_within_4_Å": {"columns": "the atom (and its neighbours), its distance from the defect in Å, C_Q in MHz in the perfect film in r²SCAN, the same here in r²SCAN, LAK and HSE06, and η here in r²SCAN", "rows": ["In 12 (5 O and 1 H, was 6 O) 2.05 -82 -137 -137 -144 0.41", "O 130 (InGaZn) 2.27 4.47 5.32 5.03 5.52 0.67", "O 83 (In2Ga2, was In2Ga) 2.62 6.13 -3.74 -3.56 -3.85 0.30", "O 79 (In3Ga, was In2Ga) 2.74 3.95 2.41 2.25 2.55 0.46", "O 109 (In2Ga) 2.89 5.10 5.39 4.92 5.68 0.56", "O 151 (In2Ga2) 3.13 -1.56 -1.56 -1.46 1.65 0.99", "O 162 (InGaZn) 3.19 4.91 -4.66 -4.50 -4.79 0.90", "O 133 (In2GaZn) 3.20 3.06 3.37 3.18 3.55 0.57", "Zn 65 (4 O) 3.28 -19.6 -22.5 -22.8 -23.4 0.21", "O 84 (InGaZn) 3.43 4.78 5.19 4.83 5.37 0.21", "O 169 (InGaZn) 3.54 4.85 4.88 4.58 5.06 0.44", "O 85 (Ga3) 3.54 5.52 5.58 5.17 5.80 0.25", "O 155 (In2GaZn) 3.61 1.74 1.54 1.43 1.65 0.84", "Zn 63 (5 O) 3.66 -27.6 -25.9 -26.3 -27.2 0.25", "O 136 (In2Ga) 3.69 5.03 4.75 4.35 5.01 0.27", "Ga 33 (4 O, was 5 O) 3.78 -21.4 21.3 21.5 22.0 0.87", "O 123 (Ga3) 3.78 5.79 5.93 5.47 6.16 0.28", "O 125 (InGa2) 3.83 5.87 5.80 5.53 5.98 0.51", "O 142 (In2GaZn) 3.83 -3.18 -3.66 -3.44 -3.78 0.77", "In 2 (5 O, was 4 O) 3.92 -345 -414 -411 -441 0.83", "O 131 (In2Ga) 3.96 5.50 5.59 5.26 5.81 0.60", "Ga 29 (4 O) 3.99 17.2 -15.3 -15.4 -16.1 0.97", "Ga 28 (5 O, was 4 O) 4.00 -14.9 -10.2 -10.2 -10.4 0.69"]}, "run_times": ["r²SCAN ground state, with core levels and field gradients, in VASP, 2 runs (171 atoms): 492 to 745 s each on 16 vCPUs (AMD EPYC).", "LAK ground state, with core levels and field gradients, in VASP (171 atoms): 793 s on 16 vCPUs (Intel Xeon).", "HSE06 ground state, with core levels and field gradients, in VASP (171 atoms): 2,654 s on 16 vCPUs (AMD EPYC)."]}